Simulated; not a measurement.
{"formula": "Nb2CS", "space_group": "P6_3/mmc", "property": "plasma frequency and Fermi velocity", "method": {"name": "r²SCAN", "program": "The DFT code and BoltzTraP2 26.3.1", "known_error": "In our tests on 28 metals, its plasma frequencies missed the measured ones by 13% in the median and were mostly too high, most of all in the magnets Fe and FeSn, at 1.7 and 2.6 times the measured."}, "notes": ["BoltzTraP2 interpolated the bands from 400 irreducible k-points. The sums over the Fermi surface are at 300 K, without spin–orbit coupling. The plasma frequency is Drude's, unscreened. All electrons are taken to have one mean free path λ, which isn't calculated. Correlations that make electrons heavier are left out."], "structure": {"cell": {"a": 3.327, "c": 11.53}, "sites": [["Nb", "4f", "1/3", "2/3", 0.594], ["C", "2a", 0, 0, 0], ["S", "2c", "1/3", "2/3", 0.25]], "relaxed_in": "r²SCAN", "starting_structure": "a calculated one from the Materials Project"}, "values": {"plasma_frequency_eV": 4.94, "rms_fermi_velocity_1e5_m_per_s": 5.27, "resistivity_times_mean_free_path_1e-16_ohm_m2": 11.8, "lowest_plasma_frequency_eV": 2.92, "highest_plasma_frequency_eV": 5.69, "resistivity_times_mean_free_path_along_best_axis_1e-16_ohm_m2": 9.15, "resistivity_times_mean_free_path_along_worst_axis_1e-16_ohm_m2": 27.8}, "ground_state": {"method": "r²SCAN", "program": "dft", "energy_above_hull_meV_per_atom": 17, "magnetic_order": "none"}, "notes_on_the_results": {"notes": ["The plasma frequency is 5.69 eV in the ab plane and 2.92 along c, with a root mean square of 4.94.", "The resistivity times λ is 9.15 × 10⁻¹⁶ Ω m² in the ab plane and 27.8 along c, with a harmonic mean of 11.8."]}, "run_times": {"this_property": ["r²SCAN single point with band energies, 2 runs (8 atoms, 576 k-points): 8 s (bands at 72 k-points) and 12 s (bands at 176 k-points) on 4 vCPUs (Intel Xeon).", "r²SCAN single point with band energies, 3 runs (8 atoms, 576 k-points): from 6 s to 10 s (both of those: bands at 320 k-points) on 16 vCPUs, summing to 23 s.", "BoltzTraP2, band interpolation and Boltzmann transport, 3 runs (8 atoms, 6 bands): from 8 s (72 irreducible k-points) to 10 s (400 irreducible k-points) on 4 vCPUs (AMD EPYC), summing to 26 s.", "Together these used 9.2 vCPU-minutes."]}}